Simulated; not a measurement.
{"material": "amorphous SiO₂/largely crystalline HfO₂ with an oxide layer of 50% Al and 50% Ce, at 10.9×10¹⁴ cations/cm²", "family": "thinner and thicker dipole layers between amorphous silica and largely crystalline hafnia", "design": {"dopant": "Al", "codopant": "Ce", "share": 50, "cations": 12}, "added_cations_1e14_per_cm2": {"Al": 5.44, "Ce": 5.44}, "method": "Learned potentials made this structure. NEP89 quenched the two films, and PET-MAD relaxed them, and then, with every mass set to 25 u, melted the middle of the stack at 5000 K, held it at 3200 K for 4.5 ps, cooled it to 1400 K in 9 ps and then to 100 K, and relaxed it. r²SCAN at 500 eV (PAW, Γ point, dipole correction) then relaxed it for up to 12 steps, towards 0.12 eV/Å. Atoms tagged 0 stayed where the potentials put them, and those tagged 2 moved as one body. The undoped stacks' and crystalline oxides' values were calculated beforehand in the DFT code, with the same PAW files. A threshold shift is the vacuum step of a blank, which is the same stack with a layer of HfO₂, less this stack's. The blank's layer has as many cations as this one. What HSE06 adds to the blank is taken from a blank with eight. No cell was tested for whether bonds still join the silica to the hafnia.", "check_against_measurements": "At this dose the method failed its check. With La, Al and Y, mean shifts from the blank were 0.37 V off, where predicting no shift gives 0.29, though the three came out in the measured order. From the stack with no layer, which wasn't the check's zero, they were 0.20 V off. The measured values were interpolated or scaled from other doses, and the other elements and quantities are unchecked at this one. Measured with Al alone, in other stacks: +40 mV for each 10¹⁴/cm² (Suarez-Segovia et al., IEEE Electron Device Letters), and +0.12 V for 0.56 nm of its oxide (Zheng et al., IEEE Transactions on Electron Devices, 2022). No measured shift was compared for Ce.", "limits": "There is no silicon channel, gate metal or fixed charge, and the layer was put at the interface by hand. The potentials have no explicit long-range electrostatics. PET-MAD's energies favour large dipoles more than r²SCAN's do, so it probably exaggerates differences between layers. The slab's free faces can set its gap. The melt's height is fixed by an assumed volume for each oxide, which the added thickness mostly repeats.", "note": "This is one small glass. Its step scatters from glass to glass by 0.6 to 1.2 V, depending on the layer, so only the mean of many is a prediction. A state's shares are as the DFT code divides it among the atoms, and another division would give other shares.", "zero_of_the_shifts": "The blank only adds HfO₂ to HfO₂, which should shift nothing, yet its vacuum step lies 0.41 ± 0.05 V from that of the stack with no layer, for an unknown cause. So the zero of these shifts is unsure by about that much, and those from the blank were mostly more negative than the measured ones.", "threshold_shift_of_all_cells_V": {"mean": -0.475, "standard_error": 0.065, "cells": 122, "mean_from_the_stack_with_no_layer": -0.058}, "r2SCAN": {"vacuum_step_hafnia_less_silica_eV": -0.952, "slab_gap_eV": 1.348, "highest_filled_state_shares": {"O": 0.95, "Si": 0.0, "Hf": 0.04, "Ce": 0.0, "Al": 0.0}, "lowest_empty_state_shares": {"O": 0.03, "Si": 0.0, "Hf": 0.0, "Ce": 0.97, "Al": 0.0}, "threshold_shift_V": -0.939, "largest_force_left_eV_per_angstrom": 0.087, "dopants": {"Al": {"effective_coordination_number": 4.17, "oxygen_bond_angstrom": 1.802, "share_of_its_oxygens_on_Si": 0.33, "share_of_its_oxygens_on_Hf": 0.58}, "Ce": {"effective_coordination_number": 5.38, "oxygen_bond_angstrom": 2.252, "share_of_its_oxygens_on_Si": 0.3, "share_of_its_oxygens_on_Hf": 0.59}}, "Si_O_Si_bridges": 41, "oxygens_on_one_Si": 14, "O_O_bonds": 0}, "structure_from_the_learned_potentials": {"cell_angstrom": [10.5, 10.5, 30.0], "elements": "O Si O O O O O O Si Si O O O Si O O O Si O O Si O O O Si Si O Si Si Si Si O O O O O O Si Si O Si O Si O O O O O Si Si O O O Si O O O Si O O Si O Si O O Si Si O O O O O Hf O O O Hf O O O O O O O O O Hf O Hf O O O O O O O Hf O O O O O Hf O Hf O O O Hf O Hf Hf Hf O O O Hf O Hf Hf O O O Hf Hf O Hf O Hf O O Hf O O O Hf O Hf Hf Hf O Hf O O Ce O O O Al Ce O O Ce Al Ce Al O O Al O Al O O O O O Ce O O O Al O O O O O Ce", "tags": "110000110001111101010001101100011000100010010101110001001001010101101000212111222211222212122122111221111212222212121111211221222122111112122111111111111111111111111111111111111", "positions_angstrom": [[10.359, 2.233, 10.305], [0.678, 1.246, 9.253], [7.84, 9.416, 5.605], [8.157, 5.403, 7.394], [1.144, 0.239, 5.852], [3.814, 4.537, 5.592], [6.759, 9.032, 10.386], [6.539, 0.956, 9.715], [5.002, 1.686, 6.127], [2.759, 5.348, 6.555], [5.724, 2.92, 5.381], [5.044, 2.178, 13.0], [4.31, 9.954, 9.701], [4.641, 0.531, 13.098], [6.097, 4.633, 12.145], [5.95, 7.566, 12.382], [7.448, 3.324, 8.903], [9.717, 5.562, 11.182], [1.737, 1.59, 7.974], [2.253, 8.512, 10.689], [8.158, 5.497, 5.767], [0.932, 2.723, 5.654], [3.029, 6.828, 5.973], [9.418, 5.058, 9.647], [0.718, 8.225, 11.255], [9.995, 9.21, 8.657], [10.063, 8.681, 10.171], [9.698, 2.651, 11.768], [6.322, 9.556, 6.171], [4.019, 7.942, 6.589], [8.679, 4.283, 8.445], [5.104, 5.696, 9.999], [0.452, 6.623, 11.363], [1.177, 5.092, 6.454], [6.14, 9.698, 7.789], [0.122, 8.522, 5.609], [8.078, 2.573, 12.153], [4.744, 5.787, 8.451], [5.435, 4.437, 5.836], [9.903, 0.354, 8.707], [4.887, 4.429, 10.994], [5.652, 0.36, 5.511], [0.051, 3.935, 6.232], [3.542, 4.23, 11.802], [9.838, 3.474, 7.626], [5.163, 3.118, 10.076], [8.956, 8.503, 7.645], [1.761, 0.489, 10.209], [2.967, 9.969, 10.603], [6.156, 2.364, 9.043], [4.578, 7.365, 8.026], [5.369, 8.294, 5.757], [9.338, 4.465, 5.278], [6.714, 8.938, 12.038], [8.583, 6.984, 5.367], [2.973, 9.179, 6.498], [8.082, 9.009, 12.917], [1.333, 9.26, 6.456], [5.412, 1.902, 7.673], [3.937, 4.339, 14.672], [9.041, 8.372, 6.023], [1.132, 9.826, 17.63], [1.845, 1.586, 6.354], [8.37, 6.193, 11.713], [5.596, 4.886, 7.398], [7.515, 5.009, 15.442], [5.928, 9.987, 9.378], [3.397, 1.702, 5.944], [2.334, 2.138, 13.633], [3.217, 5.222, 8.138], [0.969, 8.95, 8.012], [6.674, 5.241, 5.137], [6.492, 7.731, 24.436], [7.067, 7.907, 18.549], [10.448, 5.992, 24.81], [1.619, 3.801, 16.342], [0.036, 8.027, 17.495], [9.372, 2.451, 21.212], [2.39, 9.488, 24.857], [5.195, 9.48, 24.806], [2.709, 4.233, 23.033], [10.489, 4.244, 22.846], [9.317, 9.57, 21.21], [4.127, 2.385, 21.248], [2.391, 5.983, 24.851], [7.965, 0.734, 23.045], [6.491, 0.732, 24.433], [7.637, 9.485, 24.863], [0.258, 4.345, 20.721], [10.496, 0.735, 22.85], [4.326, 7.612, 19.399], [10.441, 2.496, 24.8], [2.715, 0.733, 23.042], [3.994, 5.747, 21.185], [5.246, 7.725, 22.848], [7.967, 7.738, 23.052], [8.152, 9.517, 19.457], [4.5, 2.325, 16.744], [9.028, 9.546, 17.4], [5.238, 4.23, 22.84], [2.385, 2.488, 24.852], [6.615, 2.356, 21.06], [5.485, 0.578, 20.724], [1.391, 9.531, 20.73], [2.885, 5.959, 19.459], [10.497, 7.749, 22.857], [6.307, 8.909, 16.03], [7.961, 4.239, 23.04], [3.829, 5.982, 23.323], [7.632, 2.485, 24.851], [9.079, 5.988, 23.336], [1.241, 4.237, 24.43], [3.524, 4.075, 16.525], [5.244, 0.727, 22.845], [3.663, 5.895, 17.43], [5.194, 5.976, 24.802], [0.363, 7.793, 20.81], [9.806, 2.201, 17.083], [2.77, 9.7, 19.068], [10.48, 4.197, 17.366], [5.19, 2.483, 24.799], [9.836, 6.102, 17.592], [3.993, 9.348, 17.385], [1.247, 7.738, 24.44], [1.242, 0.737, 24.434], [9.341, 5.962, 21.132], [3.83, 9.484, 23.328], [7.637, 5.981, 24.861], [9.075, 2.488, 23.326], [1.418, 6.064, 20.995], [10.447, 9.496, 24.821], [3.825, 2.484, 23.322], [9.377, 3.959, 19.168], [8.996, 4.353, 15.805], [6.383, 6.221, 20.645], [0.389, 0.864, 20.762], [6.741, 5.556, 16.768], [6.487, 4.232, 24.428], [8.027, 2.407, 19.66], [9.083, 9.488, 23.34], [2.716, 7.736, 23.045], [5.37, 4.183, 20.712], [3.805, 3.905, 19.278], [9.529, 7.932, 19.318], [5.274, 0.467, 16.599], [6.814, 4.029, 19.236], [9.583, 0.755, 19.2], [6.976, 0.718, 19.038], [3.536, 3.359, 13.313], [5.3, 7.469, 17.3], [10.274, 0.359, 15.372], [6.987, 3.64, 14.592], [8.952, 2.146, 14.961], [6.97, 6.208, 12.676], [7.99, 5.974, 19.192], [6.612, 3.114, 12.947], [10.072, 7.973, 15.55], [6.56, 9.257, 20.738], [5.356, 7.854, 20.92], [4.101, 9.475, 21.18], [10.23, 0.463, 17.382], [3.385, 0.06, 12.103], [1.312, 4.63, 18.921], [7.469, 6.209, 14.359], [1.455, 2.713, 20.936], [4.236, 0.8, 19.177], [1.407, 0.351, 13.733], [1.866, 1.067, 19.284], [10.254, 1.715, 12.982], [0.687, 9.137, 12.612], [2.981, 2.358, 19.882], [4.138, 0.193, 14.579], [7.455, 0.815, 15.351], [10.139, 4.201, 11.991], [5.921, 10.282, 12.527], [1.656, 7.64, 18.92], [8.381, 9.028, 15.057]]}, "structure_after_r2SCAN": {"cell_angstrom": [10.5, 10.5, 30.0], "elements": "O Si O O O O O O Si Si O O O Si O O O Si O O Si O O O Si Si O Si Si Si Si O O O O O O Si Si O Si O Si O O O O O Si Si O O O Si O O O Si O O Si O Si O O Si Si O O O O O Hf O O O Hf O O O O O O O O O Hf O Hf O O O O O O O Hf O O O O O Hf O Hf O O O Hf O Hf Hf Hf O O O Hf O Hf Hf O O O Hf Hf O Hf O Hf O O Hf O O O Hf O Hf Hf Hf O Hf O O Ce O O O Al Ce O O Ce Al Ce Al O O Al O Al O O O O O Ce O O O Al O O O O O Ce", "tags": "110000110001111101010001101100011000100010010101110001001001010101101000212111222211222212122122111221111212222212121111211221222122111112122111111111111111111111111111111111111", "positions_angstrom": [[10.488, 2.205, 10.293], [0.721, 1.196, 9.235], [7.84, 9.416, 5.605], [8.157, 5.403, 7.394], [1.144, 0.239, 5.852], [3.814, 4.537, 5.592], [6.72, 8.912, 10.328], [6.536, 0.914, 9.724], [5.002, 1.686, 6.127], [2.759, 5.348, 6.555], [5.724, 2.92, 5.381], [5.033, 1.929, 12.738], [4.306, 9.903, 9.582], [4.629, 0.305, 12.952], [6.18, 4.431, 12.022], [6.145, 7.399, 12.449], [7.448, 3.324, 8.903], [9.792, 5.437, 11.176], [1.737, 1.59, 7.974], [2.285, 8.334, 10.488], [8.158, 5.497, 5.767], [0.932, 2.723, 5.654], [3.029, 6.828, 5.973], [9.445, 4.991, 9.65], [0.783, 8.061, 11.133], [9.995, 9.21, 8.657], [10.084, 8.586, 10.135], [9.754, 2.504, 11.732], [6.322, 9.556, 6.171], [4.019, 7.942, 6.589], [8.679, 4.283, 8.445], [5.122, 5.671, 9.996], [0.555, 6.459, 11.271], [1.177, 5.092, 6.454], [6.14, 9.698, 7.789], [0.122, 8.522, 5.609], [8.12, 2.326, 11.933], [4.744, 5.787, 8.451], [5.435, 4.437, 5.836], [9.903, 0.354, 8.707], [4.898, 4.371, 10.937], [5.652, 0.36, 5.511], [0.051, 3.935, 6.232], [3.585, 4.215, 11.795], [9.838, 3.474, 7.626], [5.128, 3.067, 10.012], [8.956, 8.503, 7.645], [1.772, 0.349, 10.145], [2.965, 9.804, 10.465], [6.176, 2.326, 9.026], [4.578, 7.365, 8.026], [5.369, 8.294, 5.757], [9.338, 4.465, 5.278], [6.811, 8.79, 11.967], [8.583, 6.984, 5.367], [2.973, 9.179, 6.498], [8.232, 8.963, 12.719], [1.333, 9.26, 6.456], [5.412, 1.902, 7.673], [4.059, 3.805, 14.639], [9.041, 8.372, 6.023], [1.202, 9.085, 17.288], [1.845, 1.586, 6.354], [8.484, 6.154, 11.702], [5.596, 4.886, 7.398], [7.663, 4.382, 15.201], [5.927, 9.943, 9.363], [3.397, 1.702, 5.944], [2.35, 1.909, 13.205], [3.217, 5.222, 8.138], [0.969, 8.95, 8.012], [6.674, 5.241, 5.137], [6.563, 6.878, 24.016], [7.116, 7.125, 18.155], [10.519, 5.139, 24.389], [1.772, 2.684, 16.098], [0.19, 7.267, 17.089], [9.442, 1.622, 20.79], [2.461, 8.636, 24.437], [5.266, 8.627, 24.386], [2.78, 3.38, 22.613], [10.56, 3.391, 22.426], [9.405, 8.676, 20.794], [4.203, 1.508, 20.772], [2.462, 5.13, 24.43], [8.036, -0.119, 22.625], [6.562, -0.121, 24.013], [7.708, 8.632, 24.442], [0.288, 3.558, 20.345], [10.566, -0.118, 22.429], [4.358, 6.874, 19.043], [10.512, 1.643, 24.38], [2.786, -0.12, 22.621], [4.067, 4.895, 20.776], [5.316, 6.872, 22.428], [8.038, 6.885, 22.632], [8.236, 8.677, 19.059], [4.867, 1.653, 16.56], [9.106, 8.765, 17.006], [5.309, 3.377, 22.42], [2.456, 1.635, 24.431], [6.696, 1.539, 20.609], [5.592, -0.258, 20.3], [1.471, 8.676, 20.324], [2.95, 5.186, 19.111], [10.568, 6.896, 22.437], [6.36, 8.178, 15.706], [8.032, 3.386, 22.62], [3.9, 5.13, 22.903], [7.703, 1.632, 24.431], [9.15, 5.135, 22.916], [1.312, 3.384, 24.009], [3.633, 3.212, 16.423], [5.315, -0.126, 22.425], [3.717, 5.102, 17.149], [5.265, 5.123, 24.381], [0.397, 6.977, 20.398], [9.714, 1.45, 16.829], [2.951, 8.78, 18.734], [10.63, 3.364, 17.016], [5.261, 1.63, 24.378], [10.141, 5.297, 17.164], [3.924, 8.366, 16.856], [1.318, 6.885, 24.019], [1.312, -0.116, 24.014], [9.388, 5.149, 20.714], [3.901, 8.631, 22.908], [7.708, 5.128, 24.44], [9.146, 1.636, 22.906], [1.461, 5.252, 20.602], [10.518, 8.643, 24.4], [3.896, 1.631, 22.902], [9.475, 3.209, 18.764], [9.112, 3.638, 15.473], [6.423, 5.39, 20.185], [0.541, 0.015, 20.381], [6.934, 4.843, 16.567], [6.558, 3.38, 24.008], [8.157, 1.598, 19.223], [9.154, 8.636, 22.92], [2.786, 6.883, 22.624], [5.499, 3.35, 20.284], [3.92, 3.089, 18.848], [9.608, 7.094, 18.854], [5.337, -0.323, 16.391], [6.93, 3.216, 18.821], [9.753, -0.082, 18.83], [7.146, -0.107, 18.656], [3.573, 3.12, 13.149], [5.31, 6.692, 16.88], [10.311, -0.243, 15.099], [7.003, 3.106, 14.362], [8.801, 1.441, 14.726], [7.055, 5.944, 12.582], [8.067, 5.182, 18.735], [6.626, 2.81, 12.682], [10.168, 7.257, 15.158], [6.65, 8.426, 20.363], [5.464, 7.022, 20.517], [4.159, 8.684, 20.773], [10.284, -0.299, 17.024], [3.42, -0.237, 11.975], [1.47, 3.706, 18.587], [7.587, 5.686, 14.232], [1.476, 1.921, 20.632], [4.571, -0.408, 18.585], [1.512, 0.116, 13.64], [2.18, 0.244, 19.041], [10.262, 1.498, 12.919], [0.81, 8.929, 12.503], [2.913, 1.754, 19.6], [4.049, -0.04, 14.405], [7.399, 0.081, 15.245], [10.117, 4.068, 12.013], [5.969, 10.077, 12.516], [1.746, 6.825, 18.527], [8.448, 8.304, 14.783]]}, "run_times": ["melt and quench of 2 cells with the learned potential PET-MAD, 64 runs (177 atoms): 2,208 to 4,843 s each on 4 vCPUs (AMD EPYC, Intel Xeon).", "r²SCAN relaxation, 127 runs (177 atoms): 506 to 12,526 s each on 16 vCPUs (AMD EPYC, Intel Xeon).", "HSE06 single point, 4 runs (177 atoms): 598 to 713 s each on 16 vCPUs (AMD EPYC).", "r²SCAN relaxation, with no result as it passed its time limit: 21,604 s on 16 vCPUs (AMD EPYC)."]}